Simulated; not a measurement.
{"formula": "MgGa2Te4", "space_group": "R-3m", "property": "lattice thermal conductivity", "of": {"temperature_K": 600}, "method": {"name": "the phonons' Boltzmann equation with three-phonon, four-phonon and isotope scattering, and wave-like tunnelling between branches, on forces from r²SCAN+rVV10", "program": "The DFT code, phono3py 4.13 and FourPhonon 1.3, with our own scripts for the force constants", "known_error": "In our test of r²SCAN+rVV10 near 300 K on 14 crystals of layers or chains, and none of molecules, it was typically a factor of 1.4 from the measured value, and mostly too high."}, "notes": ["The crystal is taken as perfectly ordered, and any mixing of its elements on one kind of site, as in a solid solution, would usually lower the conductivity, and greatly if their masses differ widely.", "The conductivity is a mean over directions, for the perfect lattice as it is at 0 K, whether or not that survives to this temperature.", "The force constants were fitted to the forces in 114 randomly displaced supercells, without the long-range forces of Born charges, for which the crystal's gap in r²SCAN+rVV10 is too narrow.", "Across weak bonds the value is the least sure: in three layered crystals, other random supercells moved it by 11 to 24%, and the ratio of the best direction to the worst by up to 37%.", "The strongest bonds set the cubic forces' share, which says little of a loosely held atom.", "The carriers' medians are weighted by the heat that each mode carries, and that of the free path needn't be the product of the other two. These medians follow whichever modes still carry the heat, so more scattering can raise them.", "The carriers' speed along a direction is only its part that way, and the figures that name no direction are of the mean.", "Branches are counted from the lowest at each wavevector.", "The phonons' mesh has 1,521 wavevectors, and a listed mode's share of the heat is that of all its equivalent wavevectors together. The modes nearest Γ also stand for the longer waves that the mesh misses, so their shares, and those of the lowest frequencies, depend on the mesh. The four-phonon rates are sampled at random, so the lifetime and share of a mode that is scattered mostly that way can be far off.", "Tunnelling between branches is in the conductivity, and is left out of the shares of the heat and of the medians.", "An element's sites are numbered in the order in which the structure lists them.", "Wavevectors q are in the reciprocal axes of the conventional cell.", "The values leave out spin–orbit coupling.", "The remaining notes are on the crystal's structure and ground state.", "With spin–orbit coupling a gap in r²SCAN+rVV10 is usually too narrow, so it needn't be nearer the real one than the gap without."], "caution": "The crystal's structure or ground state is in some doubt; see the notes after the results.", "values": {"conductivity_W_per_m_K": 1.9, "conductivity_by_axis_W_per_m_K": {"a": 2.6, "b": 2.6, "c": 0.67}, "isotopically_pure_conductivity_W_per_m_K": 2.0, "conductivity_in_100_nm_grains_W_per_m_K": 1.5, "conductivity_by_axis_within_one_100_nm_grain_W_per_m_K": {"a": 2.1, "b": 2.1, "c": 0.35}, "frequency_below_which_heat_is_carried_in_100_nm_grains_cm-1": {"50%": 49, "90%": 81}, "percent_of_heat_by_the_lowest_three_branches_in_100_nm_grains": 43, "lattice_thermal_diffusivity_mm2_per_s": 1.5, "isochoric_heat_capacity_MJ_per_m3_K": 1.33, "heat_carriers": {"median_free_path_nm": 14, "median_speed_km_per_s": 1.7, "median_lifetime_ps": 7.2, "percent_of_heat_capacity_that_carries_half_the_heat": 3.3}, "heat_carriers_along_the_best_direction": {"median_speed_km_per_s": 1.4, "median_lifetime_ps": 6.6, "percent_of_heat_capacity_that_carries_half_the_heat": 2.6}, "heat_carriers_along_the_worst_direction": {"median_speed_km_per_s": 1.5, "median_lifetime_ps": 59, "percent_of_heat_capacity_that_carries_half_the_heat": 0.04}, "frequency_below_which_heat_is_carried_cm-1": {"50%": 41, "90%": 79}, "percent_of_heat_by_frequency_cm-1": {"0 to 10": 5, "10 to 20": 12, "20 to 30": 13, "30 to 40": 18, "40 to 50": 11, "50 to 60": 14, "60 to 70": 9, "70 to 80": 8, "80 to 90": 4, "over 90": 5}, "percent_of_heat_by_branch": {"1": 17, "2": 17, "3": 17, "4": 9, "5": 10, "6": 11, "7 to 21": 19}, "modes_that_carry_the_most_heat": [{"branch": 3, "at": "q = (0, 0, 1/3)", "equivalent_wavevectors": 2, "frequency_cm-1": 8, "speed_km_per_s": 2.8, "lifetime_ps": 360, "percent_of_heat": 2.5}, {"branch": 2, "at": "q = (1/13, 0, 0)", "equivalent_wavevectors": 6, "frequency_cm-1": 13, "speed_km_per_s": 1.7, "lifetime_ps": 58, "percent_of_heat": 1.5}, {"branch": 1, "at": "q = (1/13, 0, 0)", "equivalent_wavevectors": 6, "frequency_cm-1": 10, "speed_km_per_s": 1.7, "lifetime_ps": 54, "percent_of_heat": 1.4}, {"branch": 3, "at": "q = (1/13, 0, 0)", "equivalent_wavevectors": 6, "frequency_cm-1": 25, "speed_km_per_s": 3.4, "lifetime_ps": 13, "percent_of_heat": 1.4}, {"branch": 3, "at": "q = (1/13, 0, 1/3)", "equivalent_wavevectors": 6, "frequency_cm-1": 26, "speed_km_per_s": 3.3, "lifetime_ps": 15, "percent_of_heat": 1.3}, {"branch": 2, "at": "q = (0, 1/13, 1/3)", "equivalent_wavevectors": 6, "frequency_cm-1": 14, "speed_km_per_s": 1.7, "lifetime_ps": 58, "percent_of_heat": 1.2}, {"branch": 2, "at": "q = (0, 1/13, 2/3)", "equivalent_wavevectors": 6, "frequency_cm-1": 16, "speed_km_per_s": 1.7, "lifetime_ps": 59, "percent_of_heat": 1.1}, {"branch": 2, "at": "q = (1/13, 0, 1/3)", "equivalent_wavevectors": 6, "frequency_cm-1": 14, "speed_km_per_s": 1.7, "lifetime_ps": 50, "percent_of_heat": 1.1}], "heat_capacity_weighted_anharmonic_linewidth_percent_of_frequency": 3.9, "cubic_forces_at_classical_thermal_displacements_percent_of_harmonic": 29, "four_phonon_percent_of_heat_carrying_phonons_scattering": 25, "tunnelling_percent_of_conductivity": 4}, "structure": {"cell": {"a": 4.217, "c": 41.854}, "sites": [["Mg", "3a", 0, 0, 0], ["Ga", "6c", 0, 0, 0.2365], ["Te", "6c", 0, 0, 0.1251], ["Te", "6c", 0, 0, 0.2969]], "relaxed_in": "r²SCAN+rVV10", "starting_structure": "a guess, made by putting other elements into a known structure and scaling its cell"}, "ground_state": {"method": "r²SCAN+rVV10", "program": "dft", "energy_above_hull_meV_per_atom": 27, "magnetic_order": "none"}, "notes_on_the_results": {"notes": ["The conductivity would be 43% higher without four-phonon scattering, and 6% lower in the relaxation-time approximation.", "Our own correction for the longest sound waves, which phono3py's mesh samples poorly, gives 3% of the conductivity.", "The grains' walls are taken to scatter every phonon. The conductivity in grains includes 0.08 W/(m K) of tunnelling, which was calculated again with the walls' scattering added to the modes' widths. The values by axis within one grain include tunnelling.", "Tunnelling isn't calculated again for the mean values without four-phonon scattering and with one isotope of each element, but is held at 0.08 W/(m K).", "By the fitted force constants, the lowest optical mode at Γ is 28 cm⁻¹, moving the atoms mostly perpendicular to c, with 79% of its kinetic energy on Te (52% on Te2 and 27% on Te1) and 15% on Ga; and the lowest mode of the waves that double the cell, at q = (0, 0, 3/2), is 14 cm⁻¹, moving the atoms mostly perpendicular to c, with 79% of its kinetic energy on Te (53% on Te2 and 27% on Te1) and 15% on Ga. Under 40 cm⁻¹ the fit can be off by tens of cm⁻¹, and can hide a weak instability. A mode can be low because its atoms are heavy, so these shares needn't show which atom is held most loosely.", "A separate calculation of its harmonic spectrum, by frozen waves, found no imaginary mode at its own wavevectors.", "The remaining notes are on the crystal's structure and ground state.", "The crystal lies 27 meV per atom above another structure of this formula, one built by analogy with a form of ZnGa₂Te₄, in space group I-4.", "In r²SCAN+rVV10, a gap as narrow as this crystal's is often half the real one, or less."]}, "run_times": {"this_property": ["Drawing of randomly displaced supercells: 1 s on 4 vCPUs (AMD EPYC).", "r²SCAN+rVV10 single point, 118 runs: from 11 s (28 atoms, 18 k-points) to 50 s (35 atoms, 48 k-points) on 16 vCPUs, summing to 39 min.", "phono3py and FourPhonon, phonon Boltzmann transport with three-phonon scattering and randomly sampled four-phonon processes, after a fit of force constants to given forces (7 atoms, 1,521 three-phonon q-points): 4.0 min on 16 vCPUs (Intel Xeon).", "Together these used 11 vCPU-hours."]}}